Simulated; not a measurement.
{"formula": "YRh2Zn4", "space_group": "P4_2/mnm", "property": "optical response and colour of a metal", "method": {"name": "r²SCAN", "program": "dft", "known_error": "In our tests on 21 metals, its reflectance near 633 nm missed the measured one by 4 percentage points in the median, but by 19 to 28 in copper, TiN and AuAl₂, and in an earlier test by 38 in VN."}, "notes": ["The spectrum is that of independent particles, without local fields or spin–orbit coupling. The free electrons' damping isn't calculated, but taken as 0.1 eV. The transitions between bands are smeared by 0.1 eV, and their lifetimes, which would smooth peaks and dips, are left out.", "A reflectance is a flat surface's at normal incidence, and the colour is that of its mirror reflection in daylight. They and ε are means over polarisations. The film is free-standing and has that mean ε, and the sunlight is AM1.5G. The sphere is far smaller than the wavelength, and a value for a range is a mean over photon energy.", "The lowest plasmon is taken as the first energy at which ε₁ rises through zero with an ε₂ under 2, or under 5 if that zero is sharp. The strongest peak of energy loss can lie far higher."], "values": {"unscreened_plasma_energy_of_free_electrons_eV": 5.12, "least_unscreened_plasma_energy_over_polarisations_eV": 4.54, "polarisation_of_plasmon_and_onset": "along c", "lowest_plasmon_eV": 5.89, "interband_onset_eV": null, "reflectance_percent": {"450 nm": 58, "550 nm": 60, "633 nm": 62, "650 nm": 62}, "permittivity_at_633_nm": {"ε1": -7.0, "ε2": 22}, "interband_ε2": {"0.5 eV": 48, "0.75 eV": 47, "1 eV": 43, "1.25 eV": 30, "1.5 eV": 24, "2 eV": 21, "3 eV": 12, "5 eV": 5.4}, "plasmonic_quality_−ε1/ε2_at_633_nm": 0.32, "colour_CIELAB": {"L*": 82, "a*": 1, "b*": 2, "C*": 2}, "sunlight_absorbed_by_an_opaque_piece_percent": 36, "daylight_through_a_10_nm_film_percent": 23, "width_of_hyperbolic_range_eV": 0.0, "absorption_of_a_small_sphere_in_water_um2_per_um3": {"400 to 700 nm": 17, "700 to 1350 nm": 4.8}, "mean_interband_ε2_from_800_to_2500_nm": 38}, "structure": {"cell": {"a": 7.435, "c": 4.103}, "sites": [["Y", "2a", 0, 0, 0], ["Rh", "4f", 0.2852, 0.2852, 0], ["Zn", "8i", 0.145, 0.5978, 0]], "relaxed_in": "r²SCAN", "starting_structure": "a calculated one from the Alexandria database"}, "ground_state": {"method": "r²SCAN", "program": "dft", "energy_above_hull_meV_per_atom": 38, "magnetic_order": "none"}, "notes_on_the_results": {"notes": ["The free electrons' plasma energy is 5.12 eV (4.5 across c and 6.1 along c). The plasmon is given for light polarised along c, where the crystal conducts best. With the transitions between bands, the lowest plasmon lies at 5.89 eV, where that polarisation's ε₁ rises through zero and ε₂, with the free electrons' part, is 3.1. With such a loss a zero counts only if its width is under a fifth of its energy, and this one's width is 0.92 eV. By axis, the lowest plasmons are: none under 8 eV (a zero at 1.69 eV is too damped) across c and 5.89 eV along c.", "For light polarised along c, the ε₂ of the transitions between bands is already over 1 at 0.3 eV, the lowest energy that is looked at, so no onset is given. A clear window, in which it stays under 1 just above the plasmon, is looked for only where the plasmon lies under 5 eV.", "At 633 nm, by axis, ε is −3.4 + 22i across c and −14 + 21i along c. Depending on the polarisation, it reflects 58% across c and 69% along c, a contrast of 11 points.", "The absorption of a small sphere of it in water has no strong, clear peak between 0.5 and 5 eV, but rises to 95 μm² per μm³ by 5 eV. The sphere's plasmon needs ε₁ near −3.5 and a small ε₂.", "From 5.89 eV to 6.54 eV, ε₁ is negative for one polarisation and positive for another, and that is the widest of several such stretches. But to count as hyperbolic it has to be larger in size than ε₂ in both, and no such range is 0.05 eV wide. Within that stretch it comes nearest at 6.28 eV, where ε is −1.4 + 4.2i across c and 1.4 + 4.6i along c."]}, "run_times": {"this_property": ["r²SCAN single point with independent-particle optics (14 atoms, 252 k-points, 63-point k-mesh for the optics, 194 bands, k·p interpolation between the k-points): 2.2 min on 4 vCPUs (Intel Xeon)."]}}